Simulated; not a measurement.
{"formula": "Fe5Si3O12", "space_group": "Cc", "property": "electronic permittivity and Born charges", "method": {"name": "HSE06 perturbation theory, with the ions held, on the structure from r²SCAN+U (U = 2.5 eV on Fe), in its magnetic order and averaged over that order's domains", "program": "dft", "known_error": "In our tests of HSE06 on 15 magnetic insulators, beside four in which it gave no value or didn't finish, the electronic permittivity was typically 6% from the measured one, and no crystal's mean error was much over 10%, except in two compounds of Eu, whose values were 20 and 51% too high."}, "notes": ["The indices and the reflectance, at normal incidence, hold well below the gap and above the vibrations, and the polarisability is by Clausius and Mossotti's relation. A single permittivity is a mean over directions, and the single index and the reflectance follow from the mean electronic permittivity. The principal indices are listed lowest first, and the birefringence is their spread.", "Tensors have x along a and y in the plane of a and b, and a Born tensor is that of the atom at its site's listed position, with a row for each direction of the field. An element's sites are numbered in the structure's order.", "The structure's stability wasn't tested in HSE06.", "The remaining notes are on the crystal's structure and ground state.", "The crystal's structure is within 0.1 Å of space group R-3c.", "In our tests on oxides, the gap in r²SCAN with a U missed measured ones by 0.5 eV on average, and was about as often too wide as too narrow.", "r²SCAN+U can choose the wrong magnetic order, or give one to a crystal that really has none.", "With a U, an order of the d orbitals can distort a crystal far more than it really does."], "structure": {"cell": {"a": 11.749, "b": 16.626, "c": 10.156, "beta": 125.18}, "sites": [["Fe", "4a", 0, 0.0005, 0], ["Fe", "4a", 0, 0.1262, 0.7489], ["Fe", "4a", 0.0018, 0.3731, 0.253], ["Fe", "4a", 0.0626, 0.314, 0.6226], ["Fe", "4a", 0.19, 0.0632, 0.3768], ["Fe", "4a", 0.2509, 0.2501, 0.9999], ["Fe", "4a", 0.2519, 0.2495, 0.5013], ["Fe", "4a", 0.3112, 0.437, 0.6244], ["Fe", "4a", 0.4421, 0.1868, 0.3762], ["Fe", "4a", 0.4998, 0.0007, 0.5002], ["Si", "4a", 0.0613, 0.1877, 0.1251], ["Si", "4a", 0.1888, 0.4367, 0.8766], ["Si", "4a", 0.2495, 0.3759, 0.2489], ["Si", "4a", 0.2506, 0.1236, 0.7497], ["Si", "4a", 0.311, 0.0633, 0.1244], ["Si", "4a", 0.4402, 0.3133, 0.8775], ["O", "4a", 0.0016, 0.0976, 0.1177], ["O", "4a", 0.0506, 0.2588, 0.4158], ["O", "4a", 0.0838, 0.208, 0.9837], ["O", "4a", 0.0867, 0.3939, 0.1019], ["O", "4a", 0.1164, 0.4915, 0.4148], ["O", "4a", 0.1355, 0.3458, 0.8781], ["O", "4a", 0.1446, 0.0493, 0.7131], ["O", "4a", 0.1463, 0.0482, 0.9808], ["O", "4a", 0.1472, 0.4382, 0.6924], ["O", "4a", 0.1805, 0.1963, 0.7892], ["O", "4a", 0.2061, 0.1878, 0.3068], ["O", "4a", 0.2308, 0.3542, 0.3928], ["O", "4a", 0.2675, 0.1443, 0.6042], ["O", "4a", 0.2967, 0.3124, 0.6946], ["O", "4a", 0.322, 0.304, 0.211], ["O", "4a", 0.3504, 0.0613, 0.3074], ["O", "4a", 0.3535, 0.4528, 0.0191], ["O", "4a", 0.3544, 0.4509, 0.2865], ["O", "4a", 0.3653, 0.154, 0.1231], ["O", "4a", 0.3843, 0.0084, 0.5872], ["O", "4a", 0.4139, 0.1048, 0.8947], ["O", "4a", 0.417, 0.2945, 0.0187], ["O", "4a", 0.4536, 0.2399, 0.5934], ["O", "4a", 0.4985, 0.4035, 0.8822]], "relaxed_in": "r²SCAN+U (U = 2.5 eV on Fe)", "starting_structure": "a calculated one from the Materials Project"}, "values": {"electronic_permittivity": 3.88, "refractive_index": 1.97, "principal_refractive_indices": [1.967, 1.97, 1.971], "birefringence": 0.005, "reflectance_below_the_gap": 0.107, "electronic_polarisability_Å3_per_formula_unit": 23.7, "electronic_permittivity_tensor": [[3.88, 0, 0.01], [0, 3.88, 0], [0.01, 0, 3.88]], "born_charges_e": [{"site": "Fe1", "mean": 3.78, "tensor": [[3.77, 0.15, 0.07], [-0.15, 3.84, -0.11], [0.07, 0.12, 3.72]]}, {"site": "Fe2", "mean": 2.45, "tensor": [[2.51, -0.01, -0.01], [0, 2.32, -0.01], [0.02, -0.01, 2.53]]}, {"site": "Fe3", "mean": 2.48, "tensor": [[2.56, 0.01, 0], [-0.01, 2.51, 0.02], [0, 0.01, 2.36]]}, {"site": "Fe4", "mean": 2.46, "tensor": [[2.42, -0.05, 0.04], [-0.05, 2.49, 0.09], [0.05, 0.06, 2.49]]}, {"site": "Fe5", "mean": 2.46, "tensor": [[2.43, -0.09, -0.07], [-0.08, 2.49, -0.05], [-0.09, -0.03, 2.47]]}, {"site": "Fe6", "mean": 3.78, "tensor": [[3.81, 0.17, 0.02], [-0.15, 3.83, 0.12], [0, -0.11, 3.71]]}, {"site": "Fe7", "mean": 3.78, "tensor": [[3.75, 0.04, 0.19], [0.03, 3.81, 0.1], [-0.13, -0.13, 3.78]]}, {"site": "Fe8", "mean": 2.46, "tensor": [[2.43, -0.09, -0.06], [-0.07, 2.49, -0.07], [-0.08, -0.04, 2.47]]}, {"site": "Fe9", "mean": 2.47, "tensor": [[2.43, -0.05, 0.05], [-0.06, 2.5, 0.05], [0.04, 0.05, 2.48]]}, {"site": "Fe10", "mean": 3.78, "tensor": [[3.78, 0.04, -0.13], [0.03, 3.79, -0.12], [0.21, 0.08, 3.76]]}, {"site": "Si1", "mean": 3.49, "tensor": [[3.28, -0.23, -0.28], [0.28, 3.6, -0.31], [0.25, -0.32, 3.58]]}, {"site": "Si2", "mean": 3.49, "tensor": [[3.27, -0.26, 0.26], [0.24, 3.57, 0.31], [-0.24, 0.32, 3.62]]}, {"site": "Si3", "mean": 3.49, "tensor": [[3.91, 0.02, -0.01], [0.03, 3.28, -0.37], [-0.02, 0.36, 3.28]]}, {"site": "Si4", "mean": 3.49, "tensor": [[3.91, 0, 0], [0.01, 3.29, -0.37], [-0.01, 0.35, 3.27]]}, {"site": "Si5", "mean": 3.49, "tensor": [[3.28, -0.26, 0.28], [0.25, 3.58, 0.3], [-0.25, 0.32, 3.61]]}, {"site": "Si6", "mean": 3.49, "tensor": [[3.28, -0.22, -0.26], [0.26, 3.58, -0.32], [0.26, -0.32, 3.6]]}, {"site": "O1", "mean": -2.13, "tensor": [[-1.8, -0.09, 0.08], [-0.12, -2.72, -0.32], [-0.06, -0.39, -1.87]]}, {"site": "O2", "mean": -2.11, "tensor": [[-2.61, -0.37, -0.16], [-0.27, -1.96, -0.15], [-0.22, -0.08, -1.77]]}, {"site": "O3", "mean": -2.12, "tensor": [[-2.64, -0.2, 0.39], [-0.24, -1.79, 0.1], [0.28, 0.17, -1.93]]}, {"site": "O4", "mean": -2.13, "tensor": [[-1.95, 0.23, -0.28], [0.21, -2.14, 0.48], [-0.39, 0.39, -2.29]]}, {"site": "O5", "mean": -2.11, "tensor": [[-2.6, -0.38, 0.17], [-0.28, -1.96, 0.15], [0.22, 0.1, -1.76]]}, {"site": "O6", "mean": -2.12, "tensor": [[-1.77, -0.11, -0.07], [-0.13, -2.67, 0.31], [0.06, 0.39, -1.92]]}, {"site": "O7", "mean": -2.12, "tensor": [[-1.94, -0.3, -0.24], [-0.4, -2.29, -0.36], [-0.22, -0.47, -2.14]]}, {"site": "O8", "mean": -2.12, "tensor": [[-2.63, -0.23, -0.4], [-0.26, -1.79, -0.02], [-0.28, -0.11, -1.95]]}, {"site": "O9", "mean": -2.11, "tensor": [[-1.72, 0.05, 0.1], [-0.06, -1.93, 0.34], [0.12, 0.31, -2.68]]}, {"site": "O10", "mean": -2.12, "tensor": [[-1.98, 0.3, 0.22], [0.37, -2.27, -0.39], [0.21, -0.49, -2.1]]}, {"site": "O11", "mean": -2.11, "tensor": [[-1.75, 0.06, -0.12], [-0.06, -1.91, -0.32], [-0.13, -0.28, -2.68]]}, {"site": "O12", "mean": -2.12, "tensor": [[-1.98, -0.23, 0.28], [-0.21, -2.11, 0.51], [0.37, 0.41, -2.28]]}, {"site": "O13", "mean": -2.12, "tensor": [[-1.95, -0.23, 0.29], [-0.23, -2.13, 0.51], [0.38, 0.41, -2.28]]}, {"site": "O14", "mean": -2.11, "tensor": [[-1.73, 0.05, -0.12], [-0.06, -1.92, -0.33], [-0.15, -0.29, -2.66]]}, {"site": "O15", "mean": -2.1, "tensor": [[-1.99, 0.3, 0.2], [0.36, -2.25, -0.37], [0.19, -0.48, -2.06]]}, {"site": "O16", "mean": -2.12, "tensor": [[-1.75, 0.05, 0.1], [-0.06, -1.91, 0.38], [0.13, 0.33, -2.69]]}, {"site": "O17", "mean": -2.12, "tensor": [[-2.64, -0.23, -0.4], [-0.26, -1.79, -0.03], [-0.27, -0.12, -1.94]]}, {"site": "O18", "mean": -2.12, "tensor": [[-1.92, -0.31, -0.24], [-0.4, -2.28, -0.36], [-0.23, -0.48, -2.15]]}, {"site": "O19", "mean": -2.13, "tensor": [[-1.77, -0.11, -0.07], [-0.13, -2.69, 0.3], [0.06, 0.36, -1.92]]}, {"site": "O20", "mean": -2.12, "tensor": [[-2.61, -0.39, 0.2], [-0.29, -1.95, 0.15], [0.24, 0.1, -1.78]]}, {"site": "O21", "mean": -2.12, "tensor": [[-1.98, 0.2, -0.28], [0.18, -2.1, 0.49], [-0.37, 0.38, -2.27]]}, {"site": "O22", "mean": -2.12, "tensor": [[-2.67, -0.22, 0.39], [-0.23, -1.77, 0.06], [0.28, 0.13, -1.92]]}, {"site": "O23", "mean": -2.13, "tensor": [[-2.65, -0.39, -0.2], [-0.28, -1.95, -0.11], [-0.24, -0.03, -1.77]]}, {"site": "O24", "mean": -2.12, "tensor": [[-1.8, -0.1, 0.08], [-0.11, -2.7, -0.31], [-0.06, -0.38, -1.87]]}]}, "ground_state": {"method": "r²SCAN+U", "program": "dft", "energy_above_hull_meV_per_atom": 42, "magnetic_order": "ferrimagnetic"}, "notes_on_the_results": {"notes": ["The remaining notes are on the crystal's structure and ground state.", "The crystal's relaxation began in space group Ia-3d with 80 atoms in the primitive cell, and didn't keep that symmetry."]}, "run_times": {"this_property": ["HSE06 single point (80 atoms, 8 k-points, spin-polarised): 3.3 h on 16 vCPUs (AMD EPYC).", "HSE06 DFPT permittivity and Born charges with their ground state (80 atoms, 8 k-points, further k-points of its own for the field's response, spin-polarised): 59 min on 32 vCPUs (AMD EPYC).", "Together these used 84 vCPU-hours."]}}